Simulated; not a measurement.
{"formula": "KSc(CO3)2", "space_group": "R-3", "property": "spin–orbit splittings at the band edges", "method": {"name": "r²SCAN with spin–orbit coupling", "program": "dft", "known_error": "In our tests on 11 semiconductors with no atom heavier than tellurium, r²SCAN's split-off energies were typically 5% under the measured ones (in Carrier and Wei, arXiv:cond-mat/0403409), while its gaps are usually too narrow, and its spin splittings have had only one test against measurement (Sakano et al., arXiv:1205.3005)."}, "notes": ["The bands, and so the gap, were made self-consistent with spin–orbit coupling, with no atom moved.", "The crystal has an inversion, which with time reversal keeps every level twofold, so no band's spins are split.", "Coordinates of k are in the reciprocal axes of the conventional cell.", "The remaining notes are on the crystal's structure and ground state.", "The gap in r²SCAN is typically 20 to 30% too narrow, by our tests."], "caution": "The crystal's structure or ground state is in some doubt; see the notes after the results.", "values": {"r²SCAN_gap_without_the_coupling_eV": 4.36, "r²SCAN_gap_with_the_coupling_eV": 4.36, "valence_top_at": "zone-boundary point k = (0, 0, 1.5)", "conduction_bottom_at": "zone-boundary point k = (0, 0, 1.5)", "valence_spin_splitting_meV": 0, "valence_spin_splitting_coefficient_α_eV_Å": 0, "conduction_spin_splitting_meV": 0, "conduction_spin_splitting_coefficient_α_eV_Å": 0}, "structure": {"cell": {"a": 5.037, "c": 17.451}, "sites": [["K", "3a", 0, 0, 0], ["Sc", "3b", 0, 0, 0.5], ["C", "6c", 0, 0, 0.235], ["O", "18f", 0.0498, 0.4574, 0.9028]], "relaxed_in": "r²SCAN", "starting_structure": "a calculated one, made by putting other elements into a structure from the Materials Project or the Crystallography Open Database and relaxing it with the learned potential PET-OMat"}, "ground_state": {"method": "r²SCAN", "program": "dft", "energy_above_hull_meV_per_atom": 0, "magnetic_order": "none"}, "notes_on_the_results": {"notes": ["Without the coupling, neither edge is a threefold level that lies clear of the other bands, so no split-off energy is given.", "The remaining notes are on the crystal's structure and ground state.", "Learned potentials relaxed some other structures of this formula and put them higher, and DFT didn't calculate them, so one may still be lower."]}, "run_times": {"this_property": ["r²SCAN+SOC single point with band energies (10 atoms, 81 k-points, with a search for the band edges over many further k-points): 8 s on 16 vCPUs (AMD EPYC)."]}}